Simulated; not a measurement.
{"formula": "TiSi2O6", "space_group": "C2/c", "property": "point defect", "of": {"defect": "F on O's site", "site": ["O", "8f", 0.1397, 0.2422, 0.2226]}, "method": {"name": "r²SCAN supercell at one k-point, searched from several starting structures in PBEsol, corrected for its size, and set against HSE06's band edges", "program": "VASP 6.6.1, with our DFT code for the band edges and the permittivity, and pydefect 0.10.1 for the correction"}, "notes": ["Charges from +1 to −1 were calculated, in a supercell of 72 atoms whose images lie 9.6 Å apart. There, at one mean-value k-point, away from Γ, VASP relaxed twelve defect structures with PBEsol, and then, with r²SCAN, the best at each charge that the defect held. A relaxation stops, often at its first step in the second functional, once it is predicted to gain under 4 meV more in the first or 8 meV in the second, and that gain is counted. One that runs out of steps may have up to 50 meV left. The size correction (after Kumagai and Oba) uses a static permittivity of 7.9 to 10.0 by axis. Of three sites it is on the one that is lowest at a charge of +1, by 0.31 and 0.85 eV in PBEsol. Its other charges were started only there, and on another site its levels may differ.", "Only the nearest neighbours are listed, so longer bonds may be left out. In such a compound of Ti, HSE06's gap may be too wide as well as too narrow, and the levels' depths err with it. The edges' error also passes into the formation energies of charged states, and of those with a shallow or localised carrier.", "The remaining notes are on the crystal's structure and ground state.", "In a wide-gap oxide of Ti, V, Nb, Ta, Mo or W, the gap in r²SCAN is typically 0 to 15% below the measured edge of absorption, by our tests."], "caution": "Some of these results are doubtful; see the notes after them.", "structure": {"cell": {"a": 9.615, "b": 8.729, "c": 5.312, "beta": 109.93}, "sites": [["Ti", "4e", 0, 0.1083, 0.25], ["Si", "8f", 0.2017, 0.4164, 0.2499], ["O", "8f", 0.1166, 0.0697, 0.6332], ["O", "8f", 0.1397, 0.2422, 0.2226], ["O", "8f", 0.1419, 0.4931, 0.9574]], "relaxed_in": "r²SCAN", "starting_structure": "a calculated one from the Materials Project"}, "values": {"host_band_gap_eV": 5.21, "stable_charges": [1, 0], "further_charges_may_be_stable": true, "transition_levels": [{"charges": "+1/0", "above_valence_band_eV": 3.97, "below_conduction_band_eV": 1.24}], "formation_energy_with_fermi_level_at_valence_band_top_eV": {"+1": -3.31, "0": 0.66}, "formation_energy_with_fermi_level_in_mid_gap_eV": -0.7, "growth_for_these_energies": {"favours_the_defect": "most", "chemical_potentials_from_elements_at_0_K_eV": {"F": -4.05, "O": -3.71}, "in_equilibrium_with": ["the phases into which the crystal would decompose, in its place", "solid TiO₂ from the Materials Project", "solid Ti₃O₅F (structure by analogy)"]}, "unpaired_electrons": {"+1": 0, "0": 1}, "capture_of_a_carrier": {"charge_before": 0, "captures": "hole", "zero_phonon_line_eV": 3.97, "relaxation_energy_eV": 0.89, "mean_phonon_energy_meV": 91, "huang_rhys_factor": 9.7, "classical_barrier_to_nonradiative_capture_eV": 2.67, "emission_peak_if_radiative_eV": 3.08, "emission_width_at_300_K_eV": 0.69}}, "ground_state": {"method": "r²SCAN", "program": "our DFT code", "energy_above_hull_meV_per_atom": 24, "magnetic_order": "none"}, "notes_on_the_results": {"notes": ["Aligned by the mean electrostatic potential, HSE06's valence-band top lies 0.80 eV below r²SCAN's, and its conduction-band bottom 0.57 eV above r²SCAN's, whose gap is 3.85 eV with the supercell's settings. Unless it is said below, a deep level stays put while those edges move, so its depth changes by that edge's shift.", "At a charge of +1, it has 1 Si at 1.65 Å and 1 Ti at 2.17 Å, where O had 1 Si at 1.62 Å and 1 Ti at 1.82 Å. At a charge of 0, with one unpaired electron and 73% of the atoms' spin on one Ti, it has 1 Si at 1.63 Å and 1 Ti at 2.21 Å, where O had 1 Si at 1.62 Å and 1 Ti at 1.82 Å.", "These energies put the crystal 24 meV per atom above its competing phases of other formulas, which is within the functional's error, so it is taken as level with them, which narrows the chemical potentials' range or fixes them.", "At a charge of 0 the defect can capture a hole from the valence-band top, which frees 3.97 eV. The atoms then move, by 1.4 amu^½ Å in mass-weighted distance, and give 0.89 eV to phonons, so the emission peaks at 3.08 eV. Of that relaxation, 0.34 eV is the correction for the cell's size, mostly for the ions' polarisation beyond it. The motion and its forces are only those within the cell. By the forces that set off that motion, the phonons' mean energy is 91 meV, and so the Huang–Rhys factor is 9.7. That makes the band 0.67 eV wide at half its height in the cold, and 0.69 eV at 300 K. The two states' parabolas cross 2.7 eV up, which is the classical barrier to capture without light. Any error in HSE06's gap passes into these energies. Stiff modes rule the phonons' mean energy, so the Huang–Rhys factor is a lower bound. The hole is taken from its band's edge, though by this method it first traps itself in this crystal, by 0.72 eV, which would lower the zero-phonon line by as much. In our tests in GaN, this method's emission peaks were 0.15 to 0.9 eV too low.", "At a charge of −1 the extra electrons spread widely from each of the search's usual starting structures that settled in PBEsol, whose conduction band lies too low. So four distorted starting structures were relaxed again at a k-point where that band lies 0.05 eV higher. None gave a settled structure with those electrons localised in the gap. A DX centre isn't ruled out.", "With the Fermi level at the valence-band top, the formation energy is 6.94 eV at a charge of −1. By these runs that charge is never stable, and in a larger cell the defect may not keep it.", "F₂ and O₂ are taken as no richer than at 1000 K and 1 bar, and all else is at 0 K. With the Fermi level less than 3.31 eV above the valence-band top its energy is below zero, so it would form until it had pushed the Fermi level back."], "on_the_method": {"known_error": "Twenty donors' levels were 0.15 eV from measured ones on average, but the seven deeper than 0.1 eV were 0.4 off and the worst 1.4; formation energies were 0.5 eV off for Schottky and Frenkel pairs, nearly all in halides, and a like calculation of neutral oxygen vacancies was 0.8 eV off."}}, "run_times": {"this_property": ["Our DFT code, r²SCAN single point (18 atoms, 48 k-points): 3 s on 16 vCPUs (AMD EPYC).", "Our DFT code, HSE06 single point with band energies (18 atoms, 30 k-points, bands at 3 k-points): 72 s on 16 vCPUs (Intel Xeon).", "Our DFT code, r²SCAN single point with band energies (18 atoms, 96 k-points, bands at 4 k-points): 2 s on one H100 GPU.", "Our DFT code, r²SCAN DFPT Γ-point phonons, permittivity and Born charges with their ground state (18 atoms, 48 k-points, further k-points of its own for the field's response): 4 s on one H100 GPU.", "pydefect, finite-size charge corrections, 14 runs: 2 to 4 s each on 4 vCPUs (AMD EPYC), summing to 40 s.", "Its runs, timed or not, include those on the perfect crystal, and any on an element, but not those behind its hull of competing phases."]}}